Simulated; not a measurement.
{"formula": "Hf2FeGa3", "space_group": "P6_3/mmc", "property": "magnetocrystalline anisotropy and orbital moments", "method": {"name": "r²SCAN with spin–orbit coupling, in the projected form, by second variation, summed by tetrahedra, without the spins' canting", "program": "dft", "known_error": "On 20 ferromagnetic metals in our tests, given their measured structures and orders, it had the measured easy direction for 16 and the anisotropy constant within a factor of two for 10, but another order can reverse its sign. r²SCAN has no unique form for spins that can tilt. On 60 random magnets with small cells, in the DFT code but with smearing, older PAW data and coarser k-meshes, the spin–orbit part in its multicollinear form, which we trust less, differed from the projected form's by a median of 21%, and had the other sign for 6."}, "notes": ["With so heavy an element, second variation can be a third off a self-consistent result.", "The anisotropy is for 0 K, and includes the dipolar energy. We haven't tested the orbital moments against measurements.", "The remaining notes are on the crystal's structure and ground state.", "r²SCAN puts the magnetic metals Cr, Fe and Co too low in energy beside many of their compounds, so one that has been made can seem unstable, most of all where that element is among its competing phases.", "r²SCAN can give a metal moments that are too large, or that the real one lacks, and can choose the wrong order."], "caution": "The crystal's structure or ground state is in some doubt; see the notes after the results.", "structure": {"cell": {"a": 5.163, "c": 8.311}, "sites": [["Hf", "4f", "1/3", "2/3", 0.0587], ["Fe", "2a", 0, 0, 0], ["Ga", "6h", 0.8319, 0.6638, 0.25]], "relaxed_in": "r²SCAN", "starting_structure": "a calculated one from the Alexandria database"}, "values": {"anisotropy_constant_MJ_per_m3": -4.38, "anisotropy_energy_meV_per_magnetic_atom": -2.6, "easy_plane_at_right_angles_to": "c", "direction_is_clear_of_the_k_point_error": true, "orbital_moments_μB": {"spins along c": {"Hf": -0.011, "Fe": 0.092}, "spins along a": {"Hf": -0.002, "Fe": 0.085}}}, "ground_state": {"method": "r²SCAN", "program": "dft", "energy_above_hull_meV_per_atom": 34, "magnetic_order": "antiferromagnetic"}, "notes_on_the_results": {"notes": ["In the calculated order, spins are opposed in all of the Fe–Fe pairs at 4.16 Å and in 2/3 at 5.16 Å. The real crystal's pattern can be another.", "Spin–orbit coupling is added to the collinear state by second variation. In r²SCAN the spin moments within atomic spheres are Hf ±0.07, Fe ±2.50 μB.", "The spins lie in the plane at right angles to c. Along c they cost 2.62 meV per magnetic atom more, so K = −4.38 MJ/m³, to within about 0.05 from the k-points and how they are summed. The order has less symmetry than the crystal, and this is for the domain whose spins are reversed by the shortest step along [110] and kept by that along a.", "In meV per magnetic atom, the energy along a less that along c is made of −2.59 from spin–orbit coupling in second variation with smearing, −0.02 from removing the smearing and −0.01 from the dipolar fields between the atoms (without a sample's shape). Half the change in each element's spin–orbit energy is Hf −2.02, Fe −0.41, Ga −0.19. That splits what two elements cause together equally between them, and would add up to the first part if second order were exact.", "Orbital moments are means over a site's atoms, projected on orthogonalised (Löwdin) atomic orbitals, in second variation, and positive where parallel to the atom's spin.", "The dipolar part is summed over the spin density of the run without spin–orbit coupling. It leaves out each atom's field on itself, taking an atom to be all the points that lie nearest to it. With touching spheres as the atoms, it would be +0.00 meV per magnetic atom, in place of −0.01.", "In its projected form, r²SCAN sees the spin density only along the direction that is being tested, so a tilt of the spins away from that direction has no exchange field. Symmetry lets the spins cant when they lie along some of these directions. The projected form leaves out the energy of that canting, which can exceed the whole anisotropy, and reverse its sign.", "The finest k-mesh has 864 points. The directions' energies are summed on it by tetrahedra, which have no smearing but converge more slowly with the k-mesh. The density, the spin and orbital moments and the elements' shares have a Gaussian smearing of 0.1 eV. The PAW data and the cutoff, of 561 eV, are the defaults of the DFT code.", "The remaining notes are on the crystal's structure and ground state.", "A non-collinear magnetic order, of which none was calculated, is likely to be lower."]}, "run_times": {"this_property": ["r²SCAN single point (24 atoms, 108 k-points, spin-polarised): 18 s on 16 vCPUs (Intel Xeon).", "NumPy and SciPy, dipolar sum over the spin density: 7 s on 16 vCPUs (Intel Xeon).", "r²SCAN single point with force-theorem magnetic anisotropy, continued from the converged state (24 atoms, 108 k-points, 864-point k-mesh for the non-self-consistent bands, spin-polarised): 7.4 min on 16 vCPUs (Intel Xeon).", "Together these used 2.1 vCPU-hours."]}}